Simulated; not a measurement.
{"formula": "Ba5Ge2N6", "space_group": "C2/c", "property": "spin–orbit splittings at the band edges", "method": {"name": "r²SCAN with spin–orbit coupling", "program": "dft", "known_error": "In our tests on 11 semiconductors with no atom heavier than tellurium, r²SCAN's split-off energies were typically 5% under the measured ones (in Carrier and Wei, arXiv:cond-mat/0403409), while its gaps are usually too narrow, and its spin splittings have had only one test against measurement (Sakano et al., arXiv:1205.3005)."}, "notes": ["The bands, and so the gap, were made self-consistent with spin–orbit coupling, with no atom moved.", "The crystal has an inversion, which with time reversal keeps every level twofold, so no band's spins are split.", "Coordinates of k are in the reciprocal axes of the conventional cell.", "The remaining notes are on the crystal's structure and ground state.", "The gap in r²SCAN is typically 20 to 30% too narrow, by our tests."], "values": {"r²SCAN_gap_without_the_coupling_eV": 1.64, "r²SCAN_gap_with_the_coupling_eV": 1.63, "valence_top_at": "near k = (0.83, 0.08, −0.25)", "conduction_bottom_at": "Γ", "valence_spin_splitting_meV": 0, "valence_spin_splitting_coefficient_α_eV_Å": 0, "conduction_spin_splitting_meV": 0, "conduction_spin_splitting_coefficient_α_eV_Å": 0}, "structure": {"cell": {"a": 10.649, "b": 7.02, "c": 14.287, "beta": 99.68}, "sites": [["Ba", "4e", 0, 0.1121, 0.25], ["Ba", "8f", 0.0532, 0.231, 0.993], ["Ba", "8f", 0.1561, 0.4275, 0.7117], ["Ge", "8f", 0.2248, 0.3672, 0.4248], ["N", "8f", 0.063, 0.4536, 0.3753], ["N", "8f", 0.1494, 0.0616, 0.6469], ["N", "8f", 0.214, 0.0881, 0.4426]], "relaxed_in": "r²SCAN", "starting_structure": "a calculated one from the Materials Project"}, "ground_state": {"method": "r²SCAN", "program": "dft", "energy_above_hull_meV_per_atom": 7, "magnetic_order": "none"}, "notes_on_the_results": {"notes": ["Without the coupling, neither edge is a threefold level that lies clear of the other bands, so no split-off energy is given."]}, "run_times": {"this_property": ["r²SCAN+SOC single point with band energies (26 atoms, 24 k-points, with a search for the band edges over many further k-points): 30 s on 16 vCPUs (AMD EPYC)."]}}